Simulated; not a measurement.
{"formula": "InAlS2", "space_group": "C2/m", "property": "relaxed structure and formation energy", "method": {"name": "r²SCAN+rVV10", "program": "dft"}, "notes": ["The hull is built from a list of measured and predicted phases of these elements, in the same method. Most of those were relaxed by a learned potential and then loosely by DFT, which in a few left the potential's cell as it was.", "A label such as S1 counts that element's sites, in the structure's order.", "The formation energy is relative to fcc In, fcc Al and orthorhombic S₈.", "The gap in r²SCAN+rVV10 is typically 20 to 30% too narrow, by our tests."], "values": {"formation_energy_eV_per_atom": -0.894, "energy_above_hull_meV_per_atom": 115, "cohesive_energy_eV_per_atom": 4.03, "band_gap_eV": 1.69, "gap_is_direct": false, "least_direct_gap_eV": 1.82, "density_g_per_cm3": 3.43, "volume_Å3_per_atom": 24.94, "magnetic_order": "none", "dimensions_of_bonding": 3, "is_polar": false, "nearest_neighbours_Å": {"Al–S": 2.25, "In–S": 2.88}, "neighbours": {"In": "2 S at 2.88 and 2.92 Å (100° apart) and 1 In at 3.38 Å [4 more S at 3.65 to 3.67 Å]", "Al": "4 S (2 at 2.25 and 2 at 2.26 Å) [AlS₄ tetrahedron, angles 100 to 117°]", "S1": "2 Al at 2.26 Å (80° apart) and 1 In at 2.88 Å", "S2": "2 Al at 2.25 Å (80° apart) and 1 In at 2.92 Å"}, "shortest_distances_of_other_pairs_Å": {"Al–Al": 2.88, "In–Al": 3.84}, "lowest_mixture_of_other_formulas": [{"formula": "Al2S3", "space_group": "I4_1/amd", "share_of_atoms": 0.625, "formation_energy_eV_per_atom": -1.26, "structure_is_from": "the Materials Project"}, {"formula": "InS", "space_group": "Pnnm", "share_of_atoms": 0.25, "formation_energy_eV_per_atom": -0.706, "structure_is_from": "the Materials Project"}, {"formula": "In", "share_of_atoms": 0.125}], "energy_above_that_mixture_meV_per_atom": 70}, "structure": {"cell": {"a": 11.01, "b": 5.777, "c": 6.821, "beta": 113.09}, "sites": [["In", "4i", 0.1663, 0, 0.6251], ["Al", "4g", 0, 0.2507, 0], ["S", "4i", 0.1674, 0, 0.0483], ["S", "4i", 0.4498, 0, 0.7256]], "relaxed_in": "r²SCAN+rVV10", "before_relaxation": {"source": "a calculated one from the Alexandria database", "space_group": "C2", "cell": {"a": 11.366, "b": 5.877, "c": 8.096, "beta": 114.77}, "sites": [["In", "4c", 0.1606, 0, 0.6797], ["Al", "2a", 0, 0.4639, 0], ["Al", "2a", 0, 0.9571, 0], ["S", "4c", 0.0675, 0.7104, 0.237], ["S", "4c", 0.1554, 0.2114, 0.0116]]}}, "notes_on_the_results": {"notes": ["DFT reaches this structure both by itself and after a learned potential has taken the relaxation's first steps. No distortion of lower symmetry was looked for, except any that an order of spins or orbitals brings, so the crystal may be unstable against one.", "The crystal's relaxation began in space group C2 with 8 atoms in the primitive cell, and ended within 0.03 Å of the higher symmetry of space group C2/m.", "Through its 4 S, Al shares edges with 2 Al. That count leaves out In.", "The crystal lies 115 meV per atom above another structure of this formula, one from OQMD in space group I4/mcm. That structure has a formation energy of −1.009 eV per atom and 22.3 Å³ per atom, and is listed with 8 atoms in its primitive cell. On its own mesh of k-points, that structure's gap is zero in r²SCAN+rVV10.", "No moments survive from a start with parallel spins.", "The band gap is indirect, from a point near k = (1, 0.17, −0.5) to the zone-boundary point k = (1, 0, 0). The least direct gap lies at a point near k = (0.96, 0.32, −0.49). Here k is in the reciprocal axes of the conventional cell."], "on_the_method": {"known_error": "On compounds with a large volume per atom in our tests, it missed measured formation enthalpies by 0.06 eV per atom and volumes by 1.7% on average. Its competing phases and elements may have used any of our builds. Put on one zero, their energies agreed within 0.13 meV per atom in nine of ten, but about one magnetic run in fifty ended in another state."}}, "run_times": {"relaxation_and_ground_state": ["The learned potential PET-MAD, first guess at the structure, which DFT may not use (8 atoms): 14 s on 4 vCPUs (AMD EPYC).", "r²SCAN+rVV10 single point, 2 runs (8 atoms, 45 k-points, spin-polarised): 18 to 19 s each on 4 vCPUs (Intel Xeon).", "r²SCAN+rVV10 relaxation, 2 runs (8 atoms): 13 s (45 k-points, 14 steps) and 17 s (196 k-points, 5 steps) on 16 vCPUs (Intel Xeon).", "r²SCAN+rVV10 relaxation, 3 runs (8 atoms): from 11 s (30 k-points, 2 steps) to 25 s (48 k-points, 7 steps) on 4 vCPUs (Intel Xeon), summing to 59 s.", "r²SCAN+rVV10 single point with band energies (8 atoms, 48 k-points, bands at 104 k-points): 7 s on 16 vCPUs (Intel Xeon).", "r²SCAN+rVV10 single point with band energies, 2 runs (8 atoms, 48 k-points): 13 s (bands at 17 k-points) and 15 s (bands at 48 k-points) on 4 vCPUs (Intel Xeon).", "Together these used 19 vCPU-minutes."]}}